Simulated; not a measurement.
{"formula": "EuGd2Te4", "space_group": "P2/m", "property": "relaxed structure and formation energy", "method": {"name": "r²SCAN+rVV10", "program": "dft"}, "notes": ["A learned potential took the relaxation's first steps, and DFT finished it. No distortion of lower symmetry was looked for, except any that an order of spins or orbitals brings, so the crystal may be unstable against one.", "The hull is built from a list of measured and predicted phases of these elements, in the same method. Most of those were relaxed by a learned potential and then loosely by DFT, which in a few left the potential's cell as it was.", "A label such as Gd1 counts that element's sites, in the structure's order.", "r²SCAN can make the volume of a compound of divalent Eu 5% too small."], "caution": "Some of these results are doubtful; see the notes after them.", "structure": {"cell": {"a": 7.586, "b": 4.44, "c": 7.811, "beta": 108.26}, "sites": [["Eu", "1a", 0, 0, 0], ["Gd", "1f", 0, 0.5, 0.5], ["Gd", "1g", 0.5, 0, 0.5], ["Te", "2m", 0.2475, 0, 0.7367], ["Te", "2n", 0.261, 0.5, 0.2566]], "relaxed_in": "r²SCAN+rVV10", "before_relaxation": {"source": "a calculated one, made by putting other elements into a structure from the Materials Project or the Crystallography Open Database and relaxing it with the learned potential PET-OMat", "space_group": "P2/m", "cell": {"a": 7.669, "b": 4.489, "c": 7.873, "beta": 108.06}, "sites": [["Eu", "1a", 0, 0, 0], ["Gd", "1f", 0, 0.5, 0.5], ["Gd", "1g", 0.5, 0, 0.5], ["Te", "2m", 0.2443, 0, 0.7336], ["Te", "2n", 0.2611, 0.5, 0.2577]]}}, "values": {"formation_energy_eV_per_atom": -1.726, "energy_above_hull_meV_per_atom": 15, "cohesive_energy_eV_per_atom": 4.72, "band_gap_eV": 0.0, "states_at_fermi_level_per_eV_per_atom": 0.19, "unenhanced_sommerfeld_coefficient_mJ_per_K2_per_mol_of_atoms": 0.44, "density_g_per_cm3": 6.49, "volume_Å3_per_atom": 35.69, "magnetic_order": "ferromagnetic", "kind_of_order_is_decided_in_this_method": false, "net_moment_μB_per_formula_unit": 21.0, "formation_energy_with_spin_orbit_eV_per_atom": -1.719, "band_gap_with_spin_orbit_eV": 0.0, "states_at_fermi_level_with_spin_orbit_per_eV_per_atom": null, "dimensions_of_bonding": 3, "is_polar": false, "nearest_neighbours_Å": {"Gd–Te": 3.05, "Eu–Te": 3.19}, "neighbours": {"Eu": "6 Te (2 at 3.19 and 4 at 3.22 Å) [EuTe₆ octahedron]", "Gd1": "6 Te (4 at 3.11 and 2 at 3.15 Å) [GdTe₆ octahedron]", "Gd2": "6 Te (2 at 3.05 and 4 at 3.11 Å) [GdTe₆ octahedron]", "Te1": "3 Gd (1 at 3.05 and 2 at 3.11 Å) and 1 Eu at 3.19 Å", "Te2": "3 Gd (2 at 3.11 and 1 at 3.15 Å) and 2 Eu at 3.22 Å"}, "lowest_mixture_of_other_formulas": [{"formula": "Gd2Te3", "space_group": "Pnma", "share_of_atoms": 0.714, "formation_energy_eV_per_atom": -1.648, "structure_is_from": "the Materials Project"}, {"formula": "EuTe", "space_group": "Fm-3m", "share_of_atoms": 0.286, "formation_energy_eV_per_atom": -1.973, "structure_is_from": "the Materials Project"}], "energy_above_that_mixture_meV_per_atom": 15}, "notes_on_the_results": {"notes": ["The values with spin–orbit coupling rest on a further run, with no atom moved and the spins started along c. All the others leave it out. The states vary steeply with energy near the Fermi level, so their average can be far from the density at that level itself.", "The states at the Fermi level are averaged over about 0.1 eV. Its bands overlap so little that this average may be what gives it most of them, so they and the Sommerfeld coefficient are only rough.", "Through its 6 Te, Eu shares edges with 2 Eu and 6 Gd, and corners with 6 Gd. Through its 6 Te, Gd1 shares edges with 4 Eu and 6 Gd. Through its 6 Te, Gd2 shares edges with 2 Eu and 6 Gd, and corners with 6 Eu.", "The formation energy is relative to distorted bcc Eu (antiferromagnetic in r²SCAN+rVV10), ferromagnetic hcp Gd and trigonal Te.", "Another structure of this formula, one built by analogy with a form of BaGd₂Te₄, in space group Pnma, lies 3 meV per atom below the crystal, which counts as a tie, and its volume is about 5% smaller.", "The magnetic order is undecided, since the lowest states are too close to rank with confidence.", "It has no gap, as the valence and conduction bands overlap, by at least 0.11 eV. r²SCAN puts europium's filled 4f states too high, which often closes a gap, and then makes its magnetic order unreliable. In that functional the crystal's electrons nearly fill whole bands, so the real one may well be a semiconductor.", "With spin–orbit coupling it has no gap, as the valence and conduction bands, of both spins together, overlap by at least 0.06 eV. Without it there is none, as they overlap by at least 0.11 eV. The two overlaps come from different k-points, so a change in them needn't all be the coupling's.", "r²SCAN+rVV10 can choose the wrong magnetic order in a metal."], "on_the_method": {"known_error": "On compounds with a large volume per atom in our tests, it missed measured formation enthalpies by 0.06 eV per atom and volumes by 1.7% on average. Its competing phases and elements may have used any of our builds. Put on one zero, their energies agreed within 0.13 meV per atom in nine of ten, but about one magnetic run in fifty ended in another state."}}, "run_times": {"relaxation_and_ground_state": ["r²SCAN+rVV10 single point (7 atoms, 36 k-points, spin-polarised): 10 s on 4 vCPUs (AMD EPYC).", "r²SCAN+rVV10 single point, 20 runs (spin-polarised, light settings): from 7 s (7 atoms, 200 k-points) to 45 s (14 atoms, 105 k-points) on 16 vCPUs, summing to 6.5 min.", "r²SCAN+rVV10 relaxation, 5 runs (spin-polarised): from 17 s (7 atoms, 144 k-points, 6 steps) to 2.2 min (14 atoms, 192 k-points, 4 steps) on 16 vCPUs, summing to 4.2 min.", "r²SCAN+rVV10 single point with band energies, 4 runs (7 atoms, 384 k-points, spin-polarised): from 19 s (bands at 37 k-points) to 30 s (bands at 265 k-points) on 16 vCPUs, summing to 97 s.", "r²SCAN+rVV10 single point with density of states (7 atoms, 80 k-points, 640-point k-mesh for the density of states, spin-polarised): 14 s on 16 vCPUs (AMD EPYC).", "r²SCAN+rVV10+SOC single point with density of states (7 atoms, 80 k-points, 640-point k-mesh for the density of states): 68 s on 16 vCPUs (AMD EPYC).", "r²SCAN+rVV10+SOC single point with band energies (7 atoms, 80 k-points, bands at 20 k-points): 20 s on 16 vCPUs (AMD EPYC).", "Together these used 3.7 vCPU-hours."]}}